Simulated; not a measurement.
{"material": "amorphous SiO₂/largely crystalline HfO₂ with an oxide layer of 75% Po and 25% La", "family": "dipole layers between amorphous silica and largely crystalline hafnia", "design": {"dopant": "La", "codopant": "Po", "share": 75}, "added_cations_1e14_per_cm2": {"La": 1.81, "Po": 5.44}, "method": "Learned potentials made this structure. NEP89 quenched the two films, and PET-MAD relaxed them, and then, with every mass set to 25 u, melted the middle of the stack at 5000 K, held it at 3200 K for 4.5 ps, cooled it to 1400 K in 9 ps and then to 100 K, and relaxed it. r²SCAN at 500 eV (PAW, Γ point, dipole correction) then relaxed it for up to 12 steps, towards 0.12 eV/Å. Atoms tagged 0 stayed where the potentials put them, and those tagged 2 moved as one body. The undoped stacks' and crystalline oxides' values were calculated beforehand in the DFT code, with the same PAW files. A threshold shift is the vacuum step of a blank, which is the same stack with a layer of HfO₂, less this stack's.", "check_against_measurements": "This method missed its check: for six elements, differences between mean shifts were 0.32 V off, where 0.25 was allowed and predicting no change gives 0.44. That supports a large change's direction, and not its size. The other quantities are unchecked. No measured shift was compared for Po.", "limits": "There is no silicon channel, gate metal or fixed charge, and the layer was put at the interface by hand. The potentials have no explicit long-range electrostatics. PET-MAD's energies favour large dipoles more than r²SCAN's do, so it probably exaggerates differences between layers. The slab's free faces can set its gap. The melt's height is fixed by an assumed volume for each oxide, which the added thickness mostly repeats.", "note": "This is one small glass. Its step scatters from glass to glass by 0.6 to 1.2 V, depending on the layer, so only the mean of many is a prediction. A state's shares are as the DFT code divides it among the atoms, and another division would give other shares.", "zero_of_the_shifts": "The blank only adds HfO₂ to HfO₂, which should shift nothing, yet its vacuum step lies 0.26 ± 0.05 V from that of the stack with no layer, for an unknown cause. So the zero of these shifts is unsure by about that much, and those from the blank were mostly more negative than the measured ones.", "threshold_shift_of_all_cells_V": {"mean": -0.697, "standard_error": 0.066, "cells": 127, "mean_from_the_stack_with_no_layer": -0.438}, "r2SCAN": {"vacuum_step_hafnia_less_silica_eV": -1.755, "slab_gap_eV": 3.167, "highest_filled_state_shares": {"O": 0.94, "Si": 0.04, "Hf": 0.0, "La": 0.0, "Po": 0.01}, "lowest_empty_state_shares": {"O": 0.48, "Si": 0.01, "Hf": 0.04, "La": 0.02, "Po": 0.46}, "threshold_shift_V": 1.007, "largest_force_left_eV_per_angstrom": 0.105, "dopants": {"La": {"effective_coordination_number": 5.34, "oxygen_bond_angstrom": 2.443, "share_of_its_oxygens_on_Si": 0.25, "share_of_its_oxygens_on_Hf": 0.58}, "Po": {"effective_coordination_number": 4.02, "oxygen_bond_angstrom": 2.121, "share_of_its_oxygens_on_Si": 0.35, "share_of_its_oxygens_on_Hf": 0.57}}, "Si_O_Si_bridges": 44, "oxygens_on_one_Si": 9, "O_O_bonds": 0}, "structure_from_the_learned_potentials": {"cell_angstrom": [10.5, 10.5, 29.0], "elements": "O Si Si O Si Si O O O O O O O O Si Si O Si O O Si O Si O O O O O O O O O Si Si Si Si O Si O O O O O O O O O Si Si Si O O Si O Si Si Si O O Si O Si O O O O O O O O Si O O O O Hf O Hf Hf O O Hf O O Hf O O O O O O O O O Hf O O O O Hf Hf O Hf Hf Hf O O Hf O Hf O O Hf Hf Hf O Hf O Hf Hf O Hf O O O O O O O O O O O O Hf O O Hf O O Hf Hf O O O O La O O O O Po Po O O La Po O O O O Po Po Po O O O", "tags": "00111101010010011110101010000111100000111001111110000100010111100000100121211221211121122222111212121221122221222221121211111112212111122221121211111111111111111111111", "positions_angstrom": [[3.792, 8.636, 7.429], [7.759, 6.128, 5.696], [9.656, 0.943, 9.016], [6.772, 8.226, 11.742], [10.494, 8.71, 8.698], [0.328, 8.888, 11.763], [2.529, 9.743, 5.5], [4.039, 4.927, 9.602], [0.84, 8.974, 7.303], [9.727, 7.304, 8.75], [9.82, 1.981, 7.831], [0.315, 0.647, 5.811], [0.73, 8.764, 10.177], [5.934, 2.507, 5.405], [5.158, 8.145, 8.17], [4.567, 0.836, 10.94], [8.091, 3.262, 11.475], [3.122, 1.392, 8.791], [4.818, 10.087, 11.984], [5.305, 6.587, 7.788], [9.736, 0.993, 11.318], [7.894, 6.068, 7.307], [5.423, 4.568, 12.585], [7.062, 10.428, 5.36], [6.576, 3.181, 9.311], [6.581, 5.103, 5.248], [7.075, 1.338, 7.557], [5.059, 8.904, 5.122], [7.426, 7.683, 5.287], [5.058, 8.416, 9.747], [4.148, 7.666, 12.168], [5.987, 0.79, 10.126], [7.378, 4.14, 10.323], [0.003, 4.905, 5.834], [1.467, 10.311, 6.584], [2.9, 5.617, 5.629], [6.392, 8.9, 7.427], [5.436, 4.038, 5.713], [3.885, 4.655, 12.098], [5.846, 5.777, 13.644], [8.554, 1.22, 10.195], [0.161, 3.307, 5.681], [8.515, 2.015, 5.508], [6.372, 4.993, 11.295], [9.603, 10.004, 11.972], [0.386, 1.025, 10.139], [2.727, 2.854, 9.311], [9.155, 3.463, 12.632], [6.082, 1.708, 8.787], [7.073, 1.446, 5.939], [10.377, 5.223, 7.433], [4.625, 1.343, 8.137], [3.629, 8.592, 5.793], [8.504, 5.045, 9.544], [6.535, 8.962, 5.788], [9.963, 1.967, 6.211], [4.356, 5.309, 8.052], [1.733, 4.03, 11.225], [9.2, 5.596, 5.113], [3.33, 3.753, 10.636], [3.289, 0.355, 10.042], [5.257, 8.56, 11.354], [9.424, 9.92, 8.553], [1.372, 5.433, 5.161], [4.016, 4.548, 5.042], [2.956, 5.472, 7.254], [5.168, 4.098, 7.328], [2.117, 0.875, 7.658], [10.019, 2.053, 12.518], [3.246, 7.139, 5.221], [9.157, 5.873, 8.286], [3.399, 6.865, 15.146], [4.418, 7.504, 23.958], [0.986, 3.795, 20.301], [0.921, 10.318, 23.914], [4.468, 3.153, 18.236], [2.544, 4.023, 18.109], [0.92, 3.698, 22.424], [4.421, 8.95, 22.436], [1.156, 1.541, 16.693], [6.173, 5.113, 21.942], [2.645, 5.159, 19.844], [4.152, 3.81, 20.227], [2.558, 9.567, 18.055], [4.42, 3.698, 22.426], [6.718, 0.756, 14.96], [6.478, 9.881, 17.887], [6.172, 10.363, 21.952], [0.92, 5.064, 23.899], [7.918, 10.318, 23.913], [7.922, 5.065, 23.899], [2.671, 5.112, 21.943], [8.131, 3.881, 20.323], [7.873, 9.173, 20.329], [2.549, 10.383, 19.845], [7.918, 2.26, 23.954], [8.437, 6.286, 18.986], [7.918, 7.505, 23.957], [8.006, 5.872, 15.571], [6.169, 6.36, 23.529], [6.366, 9.647, 15.946], [4.418, 2.258, 23.957], [0.92, 8.952, 22.439], [1.084, 2.545, 18.423], [7.722, 2.826, 18.677], [2.671, 2.583, 22.141], [9.67, 7.837, 22.147], [7.92, 8.951, 22.438], [9.669, 10.364, 21.957], [6.334, 10.47, 19.714], [6.169, 7.837, 22.146], [2.67, 10.364, 21.954], [9.669, 6.359, 23.529], [9.668, 1.116, 23.538], [2.67, 6.36, 23.529], [0.99, 9.096, 20.342], [9.801, 5.08, 19.814], [0.92, 2.26, 23.953], [6.141, 2.585, 15.292], [6.17, 1.113, 23.535], [4.47, 9.653, 20.22], [8.569, 7.427, 17.189], [10.311, 7.51, 12.424], [1.458, 9.259, 15.641], [1.477, 9.588, 12.729], [6.47, 7.209, 17.604], [3.989, 6.41, 19.003], [9.669, 2.585, 22.143], [4.424, 10.316, 23.91], [0.95, 6.244, 19.362], [4.421, 5.064, 23.899], [3.076, 1.543, 18.657], [7.594, 3.037, 16.643], [9.786, 3.607, 18.296], [9.683, 9.995, 19.716], [9.671, 5.112, 21.941], [6.168, 2.584, 22.142], [7.919, 3.699, 22.424], [2.671, 7.838, 22.146], [6.154, 4.442, 18.483], [3.045, 0.527, 16.657], [2.67, 1.115, 23.536], [4.308, 9.591, 15.985], [0.92, 7.504, 23.958], [5.749, 8.275, 14.433], [0.683, 0.982, 19.574], [1.556, 7.611, 17.441], [10.226, 6.38, 16.672], [9.783, 8.786, 18.093], [5.912, 1.905, 19.12], [8.499, 3.52, 14.108], [0.812, 0.237, 14.446], [6.119, 6.262, 19.387], [8.08, 8.582, 15.592], [9.879, 4.872, 12.267], [7.922, 7.365, 13.349], [5.324, 6.085, 15.64], [0.776, 4.666, 14.497], [8.359, 1.019, 19.272], [4.259, 2.41, 11.256], [4.662, 1.789, 16.598], [9.502, 4.455, 15.766], [3.721, 8.658, 14.007], [1.321, 5.445, 12.653], [4.836, 4.156, 16.144], [2.679, 0.875, 14.581], [5.756, 3.251, 13.472]]}, "structure_after_r2SCAN": {"cell_angstrom": [10.5, 10.5, 29.0], "elements": "O Si Si O Si Si O O O O O O O O Si Si O Si O O Si O Si O O O O O O O O O Si Si Si Si O Si O O O O O O O O O Si Si Si O O Si O Si Si Si O O Si O Si O O O O O O O O Si O O O O Hf O Hf Hf O O Hf O O Hf O O O O O O O O O Hf O O O O Hf Hf O Hf Hf Hf O O Hf O Hf O O Hf Hf Hf O Hf O Hf Hf O Hf O O O O O O O O O O O O Hf O O Hf O O Hf Hf O O O O La O O O O Po Po O O La Po O O O O Po Po Po O O O", "tags": "00111101010010011110101010000111100000111001111110000100010111100000100121211221211121122222111212121221122221222221121211111112212111122221121211111111111111111111111", "positions_angstrom": [[3.792, 8.636, 7.429], [7.759, 6.128, 5.696], [9.702, 0.962, 9.04], [7.096, 8.344, 11.49], [10.519, 8.714, 8.699], [0.69, 9.088, 11.708], [2.529, 9.743, 5.5], [4.08, 4.935, 9.612], [0.84, 8.974, 7.303], [9.746, 7.306, 8.787], [9.82, 1.981, 7.831], [0.315, 0.647, 5.811], [0.875, 8.838, 10.103], [5.934, 2.507, 5.405], [5.158, 8.145, 8.17], [4.663, 0.85, 10.932], [8.234, 3.424, 11.468], [3.134, 1.363, 8.793], [5.042, 10.102, 11.953], [5.305, 6.587, 7.788], [9.931, 1.124, 11.323], [7.894, 6.068, 7.307], [5.6, 4.753, 12.553], [7.062, 10.428, 5.36], [6.614, 3.184, 9.318], [6.581, 5.103, 5.248], [7.075, 1.338, 7.557], [5.059, 8.904, 5.122], [7.426, 7.683, 5.287], [5.091, 8.444, 9.734], [4.562, 7.665, 12.21], [6.056, 0.806, 10.087], [7.423, 4.17, 10.293], [0.003, 4.905, 5.834], [1.467, 10.311, 6.584], [2.9, 5.617, 5.629], [6.392, 8.9, 7.427], [5.436, 4.038, 5.713], [4.018, 4.747, 12.158], [6.222, 5.921, 13.572], [8.672, 1.275, 10.283], [0.161, 3.307, 5.681], [8.515, 2.015, 5.508], [6.419, 5.098, 11.167], [9.935, 10.152, 12.039], [0.504, 1.097, 10.076], [2.806, 2.843, 9.29], [9.394, 3.679, 12.518], [6.087, 1.732, 8.76], [7.073, 1.446, 5.939], [10.377, 5.223, 7.433], [4.625, 1.343, 8.137], [3.629, 8.592, 5.793], [8.565, 5.035, 9.526], [6.535, 8.962, 5.788], [9.963, 1.967, 6.211], [4.356, 5.309, 8.052], [1.898, 3.993, 11.221], [9.2, 5.596, 5.113], [3.44, 3.714, 10.597], [3.358, 0.362, 10.077], [5.536, 8.582, 11.276], [9.445, 9.932, 8.619], [1.372, 5.433, 5.161], [4.016, 4.548, 5.042], [2.956, 5.472, 7.254], [5.168, 4.098, 7.328], [2.117, 0.875, 7.658], [10.247, 2.262, 12.433], [3.246, 7.139, 5.221], [9.157, 5.873, 8.286], [4.042, 7.17, 15.289], [5.394, 7.881, 23.634], [1.914, 4.162, 19.976], [1.896, 10.695, 23.589], [5.418, 3.481, 17.971], [3.491, 4.369, 17.822], [1.896, 4.075, 22.099], [5.396, 9.327, 22.112], [2.027, 1.897, 16.426], [7.148, 5.49, 21.617], [3.592, 5.517, 19.53], [5.111, 4.191, 19.927], [3.421, 9.962, 17.692], [5.395, 4.074, 22.101], [7.52, 1.07, 14.569], [7.437, 10.236, 17.525], [7.148, 10.74, 21.627], [1.895, 5.441, 23.574], [8.893, 10.694, 23.588], [8.898, 5.442, 23.574], [3.646, 5.489, 21.618], [9.105, 4.252, 20.026], [8.827, 9.495, 20.002], [3.495, 10.726, 19.514], [8.893, 2.637, 23.63], [9.322, 6.668, 18.721], [8.893, 7.882, 23.632], [8.614, 6.205, 15.355], [7.145, 6.737, 23.204], [7.148, 9.988, 15.602], [5.394, 2.635, 23.632], [1.896, 9.328, 22.114], [2.009, 2.918, 18.145], [8.622, 3.132, 18.462], [3.646, 2.96, 21.817], [10.646, 8.214, 21.822], [8.896, 9.328, 22.113], [10.644, 10.741, 21.632], [7.288, 10.771, 19.383], [7.145, 8.214, 21.821], [3.645, 10.741, 21.63], [10.645, 6.735, 23.204], [10.644, 1.493, 23.213], [3.645, 6.736, 23.204], [1.951, 9.438, 20.0], [10.729, 5.468, 19.495], [1.896, 2.637, 23.629], [6.989, 2.902, 14.972], [7.145, 1.489, 23.211], [5.425, 9.972, 19.878], [9.362, 7.831, 16.891], [10.772, 7.729, 12.453], [2.022, 9.392, 15.288], [1.921, 9.858, 12.5], [7.315, 7.573, 17.365], [4.95, 6.747, 18.7], [10.644, 2.962, 21.818], [5.4, 10.693, 23.586], [1.886, 6.602, 19.064], [5.396, 5.44, 23.574], [3.978, 1.913, 18.384], [8.427, 3.301, 16.476], [10.702, 4.004, 17.946], [10.637, 10.343, 19.414], [10.646, 5.489, 21.616], [7.144, 2.961, 21.818], [8.894, 4.076, 22.1], [3.646, 8.215, 21.822], [7.113, 4.808, 18.25], [3.912, 0.948, 16.356], [3.645, 1.492, 23.212], [5.09, 9.958, 15.671], [1.896, 7.881, 23.633], [6.403, 8.455, 14.28], [1.618, 1.336, 19.278], [2.355, 7.957, 17.173], [10.931, 6.647, 16.394], [10.643, 9.15, 17.769], [6.833, 2.216, 18.878], [8.795, 3.759, 14.022], [1.498, 0.48, 14.242], [7.055, 6.604, 19.157], [8.833, 8.9, 15.25], [10.134, 5.1, 12.24], [8.422, 7.553, 13.06], [6.043, 6.389, 15.578], [1.328, 4.666, 14.278], [9.296, 1.347, 19.008], [4.344, 2.423, 11.264], [5.585, 2.053, 16.354], [10.082, 4.763, 15.621], [4.3, 8.831, 13.964], [1.699, 5.522, 12.498], [5.73, 4.425, 16.019], [3.395, 1.0, 14.285], [6.035, 3.399, 13.322]]}, "run_times": ["melt and quench of 2 cells with the learned potential PET-MAD, 64 runs (167 atoms): 2,121 to 5,614 s each on 4 vCPUs (AMD EPYC, Intel Xeon).", "r²SCAN relaxation, 128 runs (167 atoms): 525 to 2,650 s each on 16 vCPUs (AMD EPYC, Intel Xeon).", "HSE06 single point, 4 runs (167 atoms): 605 to 1,013 s each on 16 vCPUs (AMD EPYC)."]}